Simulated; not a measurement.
{"step": "CNH* → NH* + C*", "face": "Mo(321)", "about": "Part of a network of reactions for the thermal atomic layer deposition of Mo on itself. The slab was cut from the crystal at rev-vdW-DF2's lattice (a = 3.149 Å), and is 8.2 Å thick, with its lowest 45% of atoms held. It has narrow (110) terraces, between close-packed steps. In rev-vdW-DF2's tests of this slab with Cl, CO and an adatom, a finer k-mesh than the energies' moved an energy of adsorption by up to 0.02 eV (0.9%), a wider cell (where the site was the same) by 0.010 eV (0.5%), and more held layers by 0.007 eV (0.4%), where the percentages are of those energies' mean size.", "method": "Plane-wave PAW DFT in our DFT code. rev-vdW-DF2 made the structures and vibrations, from starts that learned potentials proposed, and r²SCAN+rVV10, optB88-vdW and RPBE are single points on those structures. optB88-vdW is close kin to rev-vdW-DF2, so their agreement shows little, and RPBE has no dispersion, so it binds large fragments too weakly. A star marks what is adsorbed. Each fragment is alone in its cell on a clean face, where a film that grows is crowded and rough. Energies are electronic, with no zero-point energy unless they say so. The slab is Mo66, with its lowest 30 atoms held, in a cell of 1.11 nm² by 25 Å, with a dipole correction. Its k-mesh is 2×2 shifted for structures and 3×3 for energies, which are extrapolated from a Gaussian smearing of 0.2 eV. Each energy had a search for lower electronic states. rev-vdW-DF2's also tested for a magnet, and the other methods have spin only where it found one. Wavenumbers are with the slab held still, so by the reduced mass the stretch of a bond to one of its atoms is too low, by up to about half where that atom is much the lighter. Reactants and products are each at their lowest found, and apart, from runs that aren't among those timed here. Atoms count as bonded within 1.22 times the sum of their covalent radii plus 0.1 Å, and hollows of different stacking aren't told apart.", "search": "The learned potential PET-MAD began 18 scans and 40 guesses with the bonds half made, and refined the lowest, which it also tried at 24 other places. Another learned potential climbed from 32 copies of the lowest tops. DFT tried 1 of the lowest paths, and a lower one may exist. Moves between sites and conformers are taken to be faster than the step. One calculator jumped between all these structures, which is the likely cause of any warning on its trajectory's energy.", "known_errors": ["Against 15 barriers of small molecules on Ru, Rh, Ir and NiAl, derived from measurements (three are those of functionals that match molecular beams, one of them RPBE), the mean absolute error was 0.41 eV (46% of the mean size) in rev-vdW-DF2, 0.50 (55%) in r²SCAN+rVV10, 0.35 (39%) in optB88-vdW and 0.16 (18%) in RPBE. On average rev-vdW-DF2 put the 7 from the gas 0.56 eV (77%) too low, the 5 splittings on the surface 0.29 eV (31%) too low and the 3 recombinations 0.28 eV (22%) too high. In rev-vdW-DF2, 29 differences between them of over 0.2 eV (0.87 on average) were 58% off, and 86% had the right sign. So rev-vdW-DF2 missed our pass mark (0.2 eV and 25%, with differences under 50% off and 85% right in sign). RPBE met it. Trends between faces are barely tested. No measured case had a halogen, a precursor or a large ligand, or was on Mo or a silicide.", "A random 162 steps were searched again on PET-MAD alone, about three times as hard and from another seed. In rev-vdW-DF2 its top was over 0.1 eV lower (about 14% of a typical barrier) in 24, and that much higher in 11. Only 10 of the lower ones were converged saddles that lead to the products, and those were at most 0.5 eV lower.", "As a test of the program alone, VASP made r²SCAN+rVV10 single points on the same structures for 1099 steps of smaller fragments without spin. Its barriers differed from our DFT code's by a mean 0.004 eV (0.6% of their mean size), and by at most 0.03."], "outcome": "The top is a saddle that was converged on DFT's forces, with a negative curvature along its mode. DFT relaxations from its two sides gave the structures before and after it. Those could stop at 0.05 eV/Å, so either may be a shelf and no true minimum.", "top_above_the_reactants_eV": {"rev-vdW-DF2": 0.77, "r²SCAN+rVV10": 0.8, "optB88-vdW": 0.8, "RPBE": 0.88, "range": "0.11 eV, 14% of their mean size (0.03 eV without RPBE)"}, "reaction_energy_eV": {"rev-vdW-DF2": -0.77, "r²SCAN+rVV10": -0.87, "optB88-vdW": -0.77, "RPBE": -0.73, "range": "0.14 eV, 18% of their mean size (0.10 eV without RPBE)", "signs": "agree"}, "rates": {"about": "By transition-state theory, at kT/h over the highest in free energy of the top and the two sides, with no tunnelling, diffusion or count of equivalent paths. Where two fragments meet, a constant is per site, and is to be multiplied by both coverages. The adsorbate's atoms vibrate harmonically on a rigid slab, with imaginary modes and those under 50 cm⁻¹ raised to that, which understates the entropy of what is loosely bound.", "°C": [200, 300, 400], "forward": {"rev-vdW-DF2_zero_point_change_to_the_top_eV": -0.05, "rev-vdW-DF2_prefactor_over_the_top_at_300_°C_per_s": "7.8e+12", "log10_rate_constant_per_s": {"rev-vdW-DF2": [5.2, 6.6, 7.6], "r²SCAN+rVV10": [4.9, 6.3, 7.3], "optB88-vdW": [4.9, 6.4, 7.4], "RPBE": [4.1, 5.7, 6.8], "range": [1.1, 0.9, 0.8], "range_without_RPBE": [0.3, 0.3, 0.3]}}, "backward": {"rev-vdW-DF2_zero_point_change_to_the_top_eV": -0.02, "rev-vdW-DF2_prefactor_over_the_top_at_300_°C_per_s": "9.9e+12", "log10_rate_constant_per_s": {"rev-vdW-DF2": [-3.3, -0.4, 1.6], "r²SCAN+rVV10": [-4.7, -1.6, 0.6], "optB88-vdW": [-3.6, -0.7, 1.4], "RPBE": [-3.9, -1.0, 1.1], "range": [1.4, 1.2, 1.0], "range_without_RPBE": [1.4, 1.2, 1.0]}}}, "in_rev-vdW-DF2": {"apart": {"CNH*": "C to 4 Mo; N to 2 Mo", "C*": "C to 4 Mo", "NH*": "N to 3 Mo"}, "along_the_path": {"before": {"eV_against_the_top_on_the_structures_mesh": -0.67, "parting_C1–N2_Å": 1.41, "bonded": "C to 4 Mo; N to 3 Mo"}, "top": {"eV_against_the_top_on_the_structures_mesh": 0.0, "parting_C1–N2_Å": 1.99, "bonded": "C to 4 Mo; N to 3 Mo"}, "after": {"eV_against_the_top_on_the_structures_mesh": -1.63, "parting_C1–N2_Å": 3.66, "bonded": "C to 4 Mo; N to 3 Mo"}}, "at_the_top": {"bonds_to_the_slab_Å": {"C1–Mo(s)": [2.02, 2.08, 2.18, 2.3], "N2–Mo(s)": [2.03, 2.09, 2.41]}, "own_bonds_Å": {"N2–H3": 1.02}, "bader_charge_e": -1.7, "bader_charges_e": {"C1": -0.96, "N2": -1.14, "H3": 0.39}, "work_function_eV": {"clean": 4.45, "with_it": 4.37}, "d_band_centre_of_the_bonded_atoms_when_clean_eV": -0.19, "largest_move_of_a_slab_atom_Å": 0.2, "wavenumbers_cm-1": "342i 178 341 426 488 520 694 867 3376", "structure_Å": "C1 0.00 0.00 0.04; N2 -1.80 -0.01 0.88; H3 -1.44 0.53 1.68; Mo(s) -1.47 0.76 -1.38; Mo(s) 0.59 -1.26 -1.51; Mo(s) 1.42 1.25 -0.65; Mo(s) -1.34 -1.87 0.05; Mo(s) -3.66 0.01 0.05"}}, "run_times": ["a search for a fragment's poses with the learned potential PET-MAD (69 atoms): 180 s on 16 vCPUs (Intel Xeon).", "a search for a step's saddles with the learned potential PET-MAD (69 atoms): 782 s on 16 vCPUs (Intel Xeon).", "rev-vdW-DF2 search for a saddle and its ends in our DFT code, with the learned potential PET-MAD choosing the steps (69 atoms): 803 s on 16 vCPUs (Intel Xeon).", "rev-vdW-DF2 relaxation of a slab in our DFT code (66 atoms): 29 s on 16 vCPUs (AMD EPYC).", "rev-vdW-DF2 single point on a slab in our DFT code, with a search for lower electronic states, 3 runs (66 to 69 atoms): 16 to 300 s each on 16 vCPUs (AMD EPYC).", "r²SCAN+rVV10 single point on a slab in our DFT code, with a search for lower electronic states, 2 runs (66 to 69 atoms): 117 to 631 s each on 16 vCPUs (AMD EPYC, Intel Xeon).", "optB88-vdW single point on a slab in our DFT code, with a search for lower electronic states, 2 runs (66 to 69 atoms): 36 to 53 s each on 16 vCPUs (AMD EPYC).", "RPBE single point on a slab in our DFT code, with a search for lower electronic states, 2 runs (66 to 69 atoms): 34 to 79 s each on 16 vCPUs (AMD EPYC, Intel Xeon).", "searches for saddles and their ends with a learned potential, and not DFT (69 atoms): 18 s on one shared H100.", "rev-vdW-DF2 force constants of an adsorbate by finite differences in our DFT code (69 atoms): 454 s on 16 vCPUs (AMD EPYC)."]}